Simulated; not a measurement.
{"formula": "NbN", "space_group": "P-6m2", "property": "dilute substitutional solute", "of": {"solute": "Hf", "on_the_site_of": "Nb"}, "method": {"name": "r²SCAN supercell, relaxed in a fixed cell and corrected for its strain", "program": "dft", "known_error": "In pure non-magnetic metals, plain r²SCAN missed 22 measured heats of solution by 0.13 eV on average and up to 0.5, 32 changes of volume by 0.6 Å³ and up to 3.8, with transition metals' the worst, and 18 bindings with a vacancy by 0.07 eV and up to 0.2, and all three heats at saturation were 0.3 to 0.7 eV too high; no compound was checked."}, "notes": ["One atom of Hf took the place of one of Nb in a supercell of 64 atoms that repeats every 9.7 Å, and the atoms were relaxed in the fixed cell.", "No site between the atoms was calculated. Each relaxation kept its starting symmetry, so a lower form with less would have been missed. Zero-point motion and the entropy of vibrations are left out.", "The remaining notes are on the crystal's structure and ground state.", "A real form can lie above another if it is made at high pressure or temperature. DFT can also misrank two forms, as r²SCAN puts rutile above anatase, and hcp Co above bcc."], "values": {"replaces": "Nb", "heat_of_solution_from_its_element_eV": -1.97, "chemical_potential_of_the_replaced_atom_for_that_heat_from_its_element_eV": -1.63, "heat_of_solution_at_saturation_eV": 0.83, "change_of_volume_Å3_per_solute_atom": 1.7, "strongest_binding_with_a_neighbouring_vacancy_that_is_not_rare_at_that_chemical_potential_eV": 0.39, "that_vacancy_is_of": "Nb"}, "structure": {"cell": {"a": 2.953, "c": 2.877}, "sites": [["Nb", "1a", 0, 0, 0], ["N", "1d", "1/3", "2/3", 0.5]], "relaxed_in": "r²SCAN", "starting_structure": "a calculated one from the Materials Project"}, "ground_state": {"method": "r²SCAN", "program": "dft", "energy_above_hull_meV_per_atom": 6, "magnetic_order": "none"}, "notes_on_the_results": {"notes": ["Its heat of solution on Nb is −1.97 eV, counted from hcp Hf (space group P6_3/mmc), so dissolving it gives off heat. That is for the growth of the host that favours the solute most, with a chemical potential, counted from the element at 0 K, of −1.63 eV for Nb, in equilibrium with N₂ gas at 1000 K and 1 bar. At saturation the heat on Nb is 0.83 eV, with chemical potentials, counted from the elements at 0 K, of −2.08 eV for Hf and −0.91 eV for Nb, in equilibrium with solid HfN from OQMD. That heat depends on how stable solid HfN really is, for which only a predicted structure was used. The higher that is, the less dissolves there. The other elements' sites weren't calculated, and may be cheaper.", "Relaxing moves the nearest atoms: 6 N by 0.02 Å outwards on average. By the cell's stress and the host's bulk modulus, each atom of Hf would swell the crystal by 1.7 Å³, or 16% of a mean atom's volume. No moment was put on the solute.", "Its binding energy with a vacancy of Nb at 2.95 Å is 0.39 eV, so they attract. There the Hf, which is on Nb, moves 0.04 Å towards the empty site. With other neighbours it is 0.25 eV for N at 2.23 Å and 0.22 eV for Nb at 2.88 Å. Each is counted from the solute and the vacancy in cells of their own, with every cell corrected for its strain. A lone vacancy takes 2.08 eV on Nb and 3.66 eV on N, in the growth for which the heat of solution is given. A kind that takes over 0.3 eV more than the cheapest is rare, and its binding doesn't count.", "The remaining notes are on the crystal's structure and ground state.", "The crystal lies 6 meV per atom above another structure of this formula, one built by analogy with a form of TaN, in space group P-62m."]}, "run_times": {"this_property": ["Choice of a supercell: 4 s on 16 vCPUs (AMD EPYC).", "r²SCAN single point, 3 runs (2 atoms, 6,912 k-points): 8 to 14 s each on 4 vCPUs (AMD EPYC), summing to 32 s.", "r²SCAN single point, 12 runs: from 47 s (64 atoms, 3×3×3 k-mesh, spin-polarised) to 4.0 min (63 atoms, 6×6×6 k-mesh) on 16 vCPUs (AMD EPYC), summing to 26 min.", "r²SCAN relaxation in a fixed cell, 12 runs (3×3×3 k-mesh): from 28 s (64 atoms, 3 steps) to 89 s (63 atoms, 6 steps) on 16 vCPUs (AMD EPYC), summing to 12 min.", "Together these used 10 vCPU-hours.", "Its runs, timed or not, include those on the perfect crystal, but not any shared ones behind its elements' energies and its competing phases."]}}